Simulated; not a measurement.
{"material": "amorphous SiO₂/largely crystalline HfO₂ with an oxide layer of 50% Al and 50% Hg", "family": "dipole layers between amorphous silica and largely crystalline hafnia", "design": {"dopant": "Hg", "codopant": "Al", "share": 50}, "added_cations_1e14_per_cm2": {"Al": 3.63, "Hg": 3.63}, "method": "Learned potentials made this structure. NEP89 quenched the two films, and PET-MAD relaxed them, and then, with every mass set to 25 u, melted the middle of the stack at 5000 K, held it at 3200 K for 4.5 ps, cooled it to 1400 K in 9 ps and then to 100 K, and relaxed it. r²SCAN at 500 eV (PAW, Γ point, dipole correction) then relaxed it for up to 12 steps, towards 0.12 eV/Å. Atoms tagged 0 stayed where the potentials put them, and those tagged 2 moved as one body. The undoped stacks' and crystalline oxides' values were calculated beforehand in the DFT code, with the same PAW files. A threshold shift is the vacuum step of a blank, which is the same stack with a layer of HfO₂, less this stack's.", "check_against_measurements": "This method missed its check: for six elements, differences between mean shifts were 0.32 V off, where 0.25 was allowed and predicting no change gives 0.44. That supports a large change's direction, and not its size. The other quantities are unchecked. Measured with Al alone, in other stacks: +40 mV for each 10¹⁴/cm² (Suarez-Segovia et al., IEEE Electron Device Letters), and +0.12 V for 0.56 nm of its oxide (Zheng et al., IEEE Transactions on Electron Devices, 2022). No measured shift was compared for Hg.", "limits": "There is no silicon channel, gate metal or fixed charge, and the layer was put at the interface by hand. The potentials have no explicit long-range electrostatics. PET-MAD's energies favour large dipoles more than r²SCAN's do, so it probably exaggerates differences between layers. The slab's free faces can set its gap. The melt's height is fixed by an assumed volume for each oxide, which the added thickness mostly repeats.", "note": "This is one small glass. Its step scatters from glass to glass by 0.6 to 1.2 V, depending on the layer, so only the mean of many is a prediction. A state's shares are as the DFT code divides it among the atoms, and another division would give other shares.", "zero_of_the_shifts": "The blank only adds HfO₂ to HfO₂, which should shift nothing, yet its vacuum step lies 0.26 ± 0.05 V from that of the stack with no layer, for an unknown cause. So the zero of these shifts is unsure by about that much, and those from the blank were mostly more negative than the measured ones.", "threshold_shift_of_all_cells_V": {"mean": -0.323, "standard_error": 0.075, "cells": 103, "mean_from_the_stack_with_no_layer": -0.052}, "r2SCAN": {"vacuum_step_hafnia_less_silica_eV": -1.346, "slab_gap_eV": 0.232, "highest_filled_state_shares": {"O": 0.85, "Si": 0.01, "Hf": 0.02, "Hg": 0.11, "Al": 0.02}, "lowest_empty_state_shares": {"O": 0.71, "Si": 0.01, "Hf": 0.02, "Hg": 0.25, "Al": 0.01}, "threshold_shift_V": -0.199, "largest_force_left_eV_per_angstrom": 0.118, "dopants": {"Al": {"effective_coordination_number": 3.91, "oxygen_bond_angstrom": 1.763, "share_of_its_oxygens_on_Si": 0.62, "share_of_its_oxygens_on_Hf": 0.38}, "Hg": {"effective_coordination_number": 2.01, "oxygen_bond_angstrom": 2.108, "share_of_its_oxygens_on_Si": 0.71, "share_of_its_oxygens_on_Hf": 0.71}}, "Si_O_Si_bridges": 38, "oxygens_on_one_Si": 21, "O_O_bonds": 0}, "structure_from_the_learned_potentials": {"cell_angstrom": [10.5, 10.5, 29.0], "elements": "O Si Si Si O O O Si O O O O O O O Si O O Si Si O O Si O O Si O O Si O Si O Si O Si O O O Si O O O O O Si Si O O O Si O O O O Si O O Si O O O O O Si O Si O Si Si Si O O O O O Hf O Hf O O Hf Hf Hf Hf Hf O O O Hf O O O O Hf O Hf O O O O O O O O O O O O O Hf O Hf Hf O Hf Hf O O O O Hf Hf O O O Hf O O Hf O Hf Hf Hf O O O Hf O O O O Hf O O O O O O Hg O Al Al O Al Hg Al Hg O O Hg O O", "tags": "111010100110101011000100100011101000011111101111011010101000010100111010111121111111212121222221221212221222122122211111211122211122221122122121111111111111111111", "positions_angstrom": [[3.026, 2.721, 17.776], [6.335, 8.487, 10.432], [4.763, 10.325, 14.788], [6.634, 8.382, 7.476], [4.806, 2.574, 13.26], [3.826, 2.789, 8.791], [7.23, 1.912, 12.043], [9.465, 2.589, 8.244], [0.504, 2.255, 7.78], [6.725, 7.475, 17.688], [1.392, 0.985, 12.593], [0.215, 10.23, 7.737], [7.576, 9.028, 11.321], [9.564, 5.928, 6.056], [4.976, 9.1, 11.091], [0.152, 10.073, 6.102], [9.569, 3.424, 12.23], [7.682, 4.701, 11.039], [8.408, 1.641, 5.807], [4.251, 2.934, 7.251], [5.741, 6.997, 7.478], [3.627, 7.475, 12.638], [5.97, 5.375, 7.399], [7.142, 5.053, 6.335], [6.182, 6.839, 10.478], [5.689, 0.572, 6.069], [8.088, 7.968, 6.932], [10.138, 7.206, 8.367], [9.111, 3.939, 10.804], [1.576, 6.704, 10.124], [6.316, 5.206, 10.379], [8.391, 1.663, 7.442], [4.215, 2.909, 10.372], [6.766, 9.087, 8.918], [2.854, 0.858, 6.114], [1.548, 0.157, 5.442], [4.211, 0.313, 5.399], [1.273, 0.854, 9.943], [9.129, 8.712, 11.679], [4.971, 5.286, 13.322], [5.06, 4.257, 10.774], [9.759, 3.17, 15.514], [10.104, 5.028, 10.105], [4.683, 4.481, 6.952], [9.568, 1.522, 15.578], [6.476, 5.826, 17.471], [7.481, 5.32, 16.334], [9.157, 2.609, 9.821], [3.076, 2.492, 6.19], [5.753, 1.491, 12.403], [10.165, 9.89, 11.312], [6.43, 4.784, 8.834], [9.567, 7.384, 10.895], [9.149, 4.119, 7.847], [4.027, 6.455, 13.89], [2.651, 0.53, 7.725], [3.682, 9.48, 15.798], [9.586, 7.378, 6.833], [9.504, 0.503, 5.408], [8.792, 3.213, 5.408], [6.974, 1.133, 5.218], [2.84, 3.072, 11.168], [6.045, 9.573, 6.563], [3.689, 9.008, 12.128], [5.433, 1.809, 7.105], [8.686, 4.574, 6.353], [2.324, 9.387, 11.336], [1.154, 0.018, 11.332], [10.491, 6.592, 9.825], [1.196, 0.878, 8.359], [4.917, 1.526, 10.965], [10.424, 8.464, 5.936], [10.342, 0.464, 19.184], [0.123, 3.091, 17.983], [1.424, 5.539, 16.788], [6.623, 0.427, 17.327], [10.167, 1.336, 21.967], [1.234, 4.549, 15.134], [10.41, 8.255, 17.834], [0.453, 0.901, 16.222], [3.197, 9.004, 19.518], [1.086, 6.666, 18.324], [1.149, 1.396, 18.101], [10.295, 4.023, 19.618], [6.667, 5.116, 23.355], [8.56, 2.877, 20.125], [4.918, 9.068, 23.72], [6.311, 2.165, 18.071], [4.918, 7.7, 22.249], [2.483, 2.819, 15.103], [3.162, 3.865, 21.769], [6.666, 6.583, 21.961], [10.17, 3.865, 21.772], [10.166, 5.114, 23.358], [3.165, 1.336, 21.964], [6.716, 3.326, 19.573], [4.914, 3.818, 23.72], [1.419, 9.064, 23.721], [8.288, 0.961, 16.404], [10.166, 6.584, 21.965], [4.842, 2.88, 20.186], [1.419, 3.817, 23.732], [1.416, 1.007, 23.782], [8.416, 1.01, 23.781], [5.185, 9.542, 18.259], [8.413, 6.262, 23.779], [6.674, 3.863, 21.772], [4.918, 1.008, 23.774], [4.798, 1.163, 15.783], [4.917, 2.449, 22.248], [6.674, 9.112, 21.766], [2.619, 2.436, 13.055], [1.416, 7.699, 22.246], [1.416, 6.261, 23.779], [8.417, 7.701, 22.247], [6.652, 8.497, 19.455], [7.758, 10.009, 18.766], [9.888, 5.75, 18.92], [4.888, 7.305, 14.942], [1.492, 2.561, 20.12], [10.167, 10.361, 23.352], [3.049, 3.63, 19.554], [6.809, 5.107, 18.887], [8.418, 7.862, 20.174], [3.168, 6.585, 21.965], [6.669, 10.364, 23.351], [10.169, 9.113, 21.765], [5.033, 3.845, 15.776], [4.699, 7.927, 16.819], [4.861, 7.886, 20.188], [1.416, 2.452, 22.256], [8.419, 2.453, 22.254], [3.166, 10.36, 23.351], [8.422, 3.819, 23.73], [1.349, 8.113, 20.063], [3.706, 10.059, 13.408], [3.166, 5.113, 23.356], [6.67, 1.335, 21.961], [2.942, 7.808, 17.924], [4.918, 6.261, 23.782], [8.42, 9.067, 23.722], [9.9, 9.128, 19.488], [3.166, 9.112, 21.764], [1.48, 4.029, 13.12], [9.904, 5.487, 14.706], [4.869, 5.948, 17.347], [2.589, 5.928, 14.447], [1.822, 5.163, 19.59], [7.672, 9.228, 14.392], [9.199, 1.159, 14.039], [8.446, 2.47, 13.137], [3.916, 2.652, 16.222], [6.094, 9.544, 15.666], [5.656, 3.945, 14.198], [1.588, 9.394, 15.471], [8.555, 4.495, 15.274], [0.003, 7.488, 15.042], [9.136, 8.443, 13.278], [7.453, 3.663, 14.13], [1.795, 5.432, 11.681], [2.594, 0.17, 18.821], [5.914, 0.288, 13.522]]}, "structure_after_r2SCAN": {"cell_angstrom": [10.5, 10.5, 29.0], "elements": "O Si Si Si O O O Si O O O O O O O Si O O Si Si O O Si O O Si O O Si O Si O Si O Si O O O Si O O O O O Si Si O O O Si O O O O Si O O Si O O O O O Si O Si O Si Si Si O O O O O Hf O Hf O O Hf Hf Hf Hf Hf O O O Hf O O O O Hf O Hf O O O O O O O O O O O O O Hf O Hf Hf O Hf Hf O O O O Hf Hf O O O Hf O O Hf O Hf Hf Hf O O O Hf O O O O Hf O O O O O O Hg O Al Al O Al Hg Al Hg O O Hg O O", "tags": "111010100110101011000100100011101000011111101111011010101000010100111010111121111111212121222221221212221222122122211111211122211122221122122121111111111111111111", "positions_angstrom": [[3.125, 2.871, 17.881], [6.423, 8.51, 10.441], [4.847, 10.41, 14.772], [6.634, 8.382, 7.476], [4.89, 2.727, 13.301], [3.826, 2.789, 8.791], [7.308, 2.022, 12.098], [9.465, 2.589, 8.244], [0.504, 2.255, 7.78], [6.823, 7.606, 17.79], [1.56, 1.055, 12.618], [0.215, 10.23, 7.737], [7.682, 9.03, 11.342], [9.564, 5.928, 6.056], [5.088, 9.151, 11.129], [0.152, 10.073, 6.102], [9.648, 3.514, 12.225], [7.712, 4.713, 11.034], [8.408, 1.641, 5.807], [4.251, 2.934, 7.251], [5.741, 6.997, 7.478], [3.718, 7.471, 12.585], [5.97, 5.375, 7.399], [7.142, 5.053, 6.335], [6.261, 6.87, 10.497], [5.689, 0.572, 6.069], [8.088, 7.968, 6.932], [10.138, 7.206, 8.367], [9.153, 3.973, 10.785], [1.629, 6.724, 10.074], [6.355, 5.238, 10.367], [8.391, 1.663, 7.442], [4.234, 2.984, 10.36], [6.766, 9.087, 8.918], [2.854, 0.858, 6.114], [1.548, 0.157, 5.442], [4.211, 0.313, 5.399], [1.286, 0.851, 9.954], [9.23, 8.735, 11.734], [5.106, 5.436, 13.576], [5.065, 4.339, 10.801], [9.894, 3.338, 15.598], [10.13, 5.068, 10.087], [4.683, 4.481, 6.952], [9.66, 1.69, 15.635], [6.645, 5.969, 17.488], [7.681, 5.501, 16.368], [9.186, 2.629, 9.832], [3.076, 2.492, 6.19], [5.82, 1.632, 12.426], [10.272, 9.93, 11.478], [6.43, 4.784, 8.834], [9.695, 7.426, 10.949], [9.149, 4.119, 7.847], [4.074, 6.61, 13.946], [2.651, 0.53, 7.725], [3.715, 9.731, 15.939], [9.586, 7.378, 6.833], [9.504, 0.503, 5.408], [8.792, 3.213, 5.408], [6.974, 1.133, 5.218], [2.868, 3.143, 11.183], [6.045, 9.573, 6.563], [3.791, 9.021, 12.127], [5.433, 1.809, 7.105], [8.686, 4.574, 6.353], [2.426, 9.438, 11.368], [1.255, 0.071, 11.371], [10.538, 6.62, 9.811], [1.196, 0.878, 8.359], [4.961, 1.632, 11.018], [10.424, 8.464, 5.936], [10.428, 0.588, 19.314], [0.21, 3.248, 18.085], [1.493, 5.697, 16.82], [6.781, 0.534, 17.433], [10.303, 1.502, 22.063], [1.315, 4.668, 15.186], [10.633, 8.444, 17.838], [0.533, 1.058, 16.34], [3.334, 9.15, 19.629], [1.259, 6.785, 18.399], [1.235, 1.562, 18.292], [10.408, 4.203, 19.726], [6.803, 5.281, 23.452], [8.694, 3.067, 20.207], [5.055, 9.233, 23.816], [6.452, 2.227, 18.223], [5.055, 7.865, 22.346], [2.579, 2.969, 15.165], [3.299, 4.031, 21.866], [6.803, 6.749, 22.057], [10.307, 4.031, 21.869], [10.303, 5.28, 23.454], [3.301, 1.502, 22.06], [6.839, 3.464, 19.68], [5.05, 3.984, 23.816], [1.556, 9.23, 23.818], [8.381, 1.138, 16.445], [10.302, 6.75, 22.061], [4.971, 3.012, 20.277], [1.555, 3.983, 23.828], [1.552, 1.173, 23.878], [8.553, 1.176, 23.877], [5.313, 9.672, 18.319], [8.55, 6.428, 23.875], [6.81, 4.029, 21.868], [5.054, 1.174, 23.87], [4.778, 1.249, 15.793], [5.054, 2.615, 22.345], [6.811, 9.278, 21.862], [2.71, 2.565, 13.075], [1.553, 7.865, 22.343], [1.552, 6.426, 23.875], [8.554, 7.867, 22.344], [6.798, 8.652, 19.586], [7.902, 10.131, 18.824], [10.041, 5.948, 19.02], [4.812, 7.633, 14.95], [1.604, 2.701, 20.198], [10.303, 10.527, 23.449], [3.189, 3.762, 19.688], [6.867, 5.208, 18.894], [8.566, 8.015, 20.249], [3.305, 6.751, 22.061], [6.806, 10.53, 23.448], [10.305, 9.279, 21.862], [5.252, 3.763, 15.905], [4.822, 8.066, 16.911], [4.998, 8.038, 20.271], [1.552, 2.618, 22.352], [8.555, 2.619, 22.35], [3.302, 10.526, 23.447], [8.558, 3.985, 23.827], [1.482, 8.262, 20.127], [3.823, 9.971, 13.483], [3.302, 5.279, 23.452], [6.807, 1.501, 22.058], [3.127, 7.908, 18.037], [5.055, 6.427, 23.878], [8.557, 9.233, 23.819], [10.081, 9.231, 19.582], [3.302, 9.278, 21.861], [1.585, 4.164, 13.174], [10.032, 5.662, 14.704], [5.061, 6.062, 17.161], [2.641, 6.097, 14.506], [1.988, 5.311, 19.643], [7.68, 9.2, 14.421], [9.35, 1.323, 14.096], [8.548, 2.574, 13.157], [3.939, 2.74, 16.317], [6.16, 9.682, 15.696], [5.788, 4.016, 14.286], [1.635, 9.708, 15.787], [8.696, 4.652, 15.279], [0.148, 7.652, 15.094], [9.198, 8.448, 13.357], [7.579, 3.773, 14.19], [1.828, 5.5, 11.66], [2.707, 0.285, 18.863], [5.959, 0.434, 13.554]]}, "run_times": ["melt and quench of 2 cells with the learned potential PET-MAD, 64 runs (162 atoms): 2,296 to 6,358 s each on 4 vCPUs (AMD EPYC, Intel Xeon).", "r²SCAN relaxation, 126 runs (162 atoms): 115 to 1,462 s each on 16 vCPUs (AMD EPYC, Intel Xeon).", "HSE06 single point, 4 runs (162 atoms): 617 to 666 s each on 16 vCPUs (AMD EPYC)."]}